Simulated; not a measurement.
{"formula": "CrMn2GeN", "space_group": "P-4m2", "property": "electric field gradients and quadrupole couplings", "method": {"name": "r²SCAN", "program": "dft", "known_error": "In our tests on 74 crystals, none a known magnet or with a U, 83 quadrupole couplings lay typically 10% from the measured ones, but small ones can be far off, and in four salts with nearly degenerate d orbitals Fe's Mössbauer splittings were mostly 1.6 to 3 times too large."}, "notes": ["The gradients are for atoms at rest. Vzz is the tensor's principal value of largest size. A coupling is the size of eQVzz/h, for the isotope's tabulated quadrupole moment Q (Stone, IAEA, INDC(NDS)-0833, 2021).", "The gradients are those of the magnetic state, whose order, uneven filling of the orbitals or slight distortion can give a site a gradient or an asymmetry that the structure's symmetry forbids. Where it makes a site's atoms differ, the largest is given. An NQR line leaves out the hyperfine field of that order, which would split it.", "The remaining notes are on the crystal's structure and ground state.", "r²SCAN can give a metal moments that are too large, or that the real one lacks, and can choose the wrong order.", "r²SCAN's large moments on Mn made several metals' volumes over 5% too large in our tests."], "caution": "Some of these results are doubtful; see the notes after them.", "structure": {"cell": {"a": 3.98, "c": 4.035}, "sites": [["Cr", "1a", 0, 0, 0], ["Mn", "2g", 0, 0.5, 0.4659], ["Ge", "1b", 0.5, 0.5, 0], ["N", "1d", 0, 0, 0.5]], "relaxed_in": "r²SCAN", "starting_structure": "a calculated one from the Alexandria database"}, "values": {"sites": {"Cr": {"Vzz_1e21_V_per_m2": -4.82, "asymmetry": 0.0, "isotope": "53Cr", "quadrupole_coupling_size_MHz": 17.5, "highest_NQR_line_MHz": 8.74}, "Mn": {"Vzz_1e21_V_per_m2": -7.61, "asymmetry": 0.33, "Vzz_axis": "at right angles to c (towards a neighbouring N)", "isotope": "55Mn", "quadrupole_coupling_size_MHz": 60.7, "highest_NQR_line_MHz": 17.9}, "Ge": {"Vzz_1e21_V_per_m2": -0.47, "asymmetry": 0.0, "isotope": "73Ge", "quadrupole_coupling_size_MHz": 2.22, "highest_NQR_line_MHz": 0.37}, "N": {"Vzz_1e21_V_per_m2": -1.03, "asymmetry": 0.0, "isotope": "14N", "quadrupole_coupling_size_MHz": 0.509, "highest_NQR_line_MHz": 0.382}}}, "ground_state": {"method": "r²SCAN", "program": "dft", "energy_above_hull_meV_per_atom": 80, "magnetic_order": "antiferromagnetic"}, "notes_on_the_results": {"notes": ["By Löwdin's projections, Mn's d orbitals hold 5.57 electrons, and dxy + dx²−y² − (dxz + dyz)/2 − dz² is +0.08, with z along the axis of Vzz. These counts move charge from anions to cations, so they compare only between sites with like neighbours, and to about 0.03 electron. A positive imbalance makes Vzz more positive, but uneven p orbitals, which aren't counted, often outweigh it.", "At Cr, Ge and N, a coarser mesh of k-points may change the gradient by up to a quarter, or by 0.04 × 10²¹ V/m² where it is small.", "The remaining notes are on the crystal's structure and ground state.", "The crystal's relaxation began in space group P4/mmm with 5 atoms in the primitive cell, and didn't keep that symmetry."]}, "run_times": {"this_property": ["r²SCAN single point with electric field gradients, 2 runs (10 atoms, spin-polarised): 24 s (1,440 k-points) and 72 s (3,072 k-points) on 16 vCPUs (AMD EPYC).", "r²SCAN single point (10 atoms, 648 k-points, spin-polarised): 81 s on 4 vCPUs (Intel Xeon).", "Together these used 31 vCPU-minutes."]}}